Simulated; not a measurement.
{"formula": "CaCrO3", "space_group": "P-1", "property": "relaxed structure and formation energy", "method": {"name": "r²SCAN+U (U = 1 eV on Cr)", "program": "dft", "known_error": "On oxides and halides with a U in our tests, it missed measured formation enthalpies by 0.03 eV per atom and volumes by 1% on average. Its competing phases and elements may have used any of our builds. Put on one zero, their energies agreed within 0.13 meV per atom in nine of ten, but about one magnetic run in fifty ended in another state."}, "notes": ["A learned potential took the relaxation's first steps, and DFT finished it. No distortion of lower symmetry was looked for, except any that an order of spins or orbitals brings, so the crystal may be unstable against one.", "The hull is built from a list of measured and predicted phases of these elements, in the same method. Most of those were relaxed by a learned potential and then loosely by DFT, which in a few left the potential's cell as it was.", "The energies of the metals with a U, and of O₂, F₂ and Cl₂, each have a shift that is fitted to measured formation enthalpies.", "A label such as Cr1 counts that element's sites, in the structure's order.", "The crystal's structure is within 0.1 Å of space group C2/m.", "The formation energy is relative to fcc Ca, Cr's fitted energy and O₂'s fitted energy.", "Its gap is called direct or indirect in the zone of the magnetic cell, which is twice as large as the crystal's primitive cell and folds its bands.", "r²SCAN+U can choose the wrong magnetic order, or give one to a crystal that really has none.", "With a U, an order of the d orbitals can distort a crystal far more than it really does."], "caution": "Some of these results are doubtful; see the notes after them.", "values": {"formation_energy_eV_per_atom": -2.629, "energy_above_hull_meV_per_atom": 56, "band_gap_eV": 0.51, "gap_is_direct": true, "least_direct_gap_eV": 0.51, "density_g_per_cm3": 4.44, "volume_Å3_per_atom": 10.48, "magnetic_order": "antiferromagnetic", "kind_of_order_is_decided_in_this_method": true, "net_moment_μB_per_formula_unit": 0.0, "dimensions_of_bonding": 3, "is_polar": false, "nearest_neighbours_Å": {"Cr–O": 1.87, "Ca–O": 2.31}, "neighbours": {"Ca": "12 O at 2.31 to 3.01 Å [distorted CaO₁₂ cuboctahedron]", "Cr1": "6 O (2 at 1.87, 2 at 1.88 and 2 at 1.95 Å) [CrO₆ octahedron]", "Cr2": "6 O (2 at 1.87, 2 at 1.89 and 2 at 1.95 Å) [CrO₆ octahedron]", "O1": "2 Cr at 1.87 and 1.88 Å (160° apart) and 4 Ca (2 at 2.42 to 2.44 and 2 at 2.92 to 2.93 Å)", "O2": "2 Cr at 1.89 and 1.95 Å (165° apart) and 4 Ca (2 at 2.41 to 2.44 and 2 at 2.81 to 2.86 Å)", "O3": "2 Cr at 1.87 and 1.95 Å (156° apart) and 3 Ca (1 at 2.31, 1 at 2.61 and 1 at 2.74 Å)"}, "shortest_distances_of_other_pairs_Å": {"Ca–Cr": 3.21, "Ca–Ca": 3.62, "Cr–Cr": 3.69}, "lowest_mixture_of_other_formulas": [{"formula": "CaCr2O4", "space_group": "Pnma", "share_of_atoms": 0.467, "formation_energy_eV_per_atom": -2.708, "structure_is_from": "the Materials Project"}, {"formula": "CaCrO4", "space_group": "I4_1/amd", "share_of_atoms": 0.4, "formation_energy_eV_per_atom": -2.456, "structure_is_from": "the Materials Project"}, {"formula": "CaO", "space_group": "Fm-3m", "share_of_atoms": 0.133, "formation_energy_eV_per_atom": -3.293, "structure_is_from": "the Materials Project"}], "energy_above_that_mixture_meV_per_atom": 56}, "structure": {"cell": {"a": 5.241, "b": 5.26, "c": 5.275, "alpha": 118.95, "beta": 119.27, "gamma": 90.8}, "sites": [["Ca", "2i", 0.2429, 0.7423, 0.4949], ["Cr", "1a", 0, 0, 0], ["Cr", "1e", 0.5, 0.5, 0], ["O", "2i", 0.2049, 0.2935, 0.9977], ["O", "2i", 0.2234, 0.2911, 0.5084], ["O", "2i", 0.3187, 0.8287, 0.0614]], "relaxed_in": "r²SCAN+U (U = 1 eV on Cr)", "before_relaxation": {"source": "a calculated one from the Open Quantum Materials Database", "space_group": "Imma", "cell": {"a": 5.345, "b": 7.366, "c": 5.376}, "sites": [["Ca", "4e", 0, 0.25, 0.4881], ["Cr", "4a", 0, 0, 0], ["O", "4e", 0, 0.25, 0.9131], ["O", "8g", 0.25, 0.0466, 0.25]]}}, "notes_on_the_results": {"notes": ["The crystal's relaxation began in space group Imma with 10 atoms in the primitive cell, and didn't keep that symmetry.", "Through its 12 O, Ca shares faces with 6 Ca and 8 Cr, and corners with 12 Ca. Through its 6 O, each Cr shares faces with 8 Ca, and corners with 6 Cr (Cr–O–Cr 156 to 165°).", "Another structure of this formula, one from the Materials Project in space group Pnma, lies 10 meV per atom below the crystal. That structure has a formation energy of −2.639 eV per atom and 10.5 Å³ per atom, and is listed with 20 atoms in its primitive cell. On its own mesh of k-points, that structure's gap is 0.7 eV in r²SCAN+U (a full calculation may find another magnetic order, and a gap that differs by about 1 eV). The Materials Project or the COD lists a sample in that space group.", "Against the structure on which the magnetic orders were first compared, the lowest one's relaxation strains the crystal by up to 1.9% and shifts atoms by up to 0.07 Å.", "Occupations of the d shells' natural orbitals, out of 1 for each spin, with U = 1 eV on Cr: Cr1, majority 0.97, 0.94, 0.43, 0.38, 0.34 and minority 0.34, 0.31, 0.23, 0.18, 0.17; Cr2, majority 0.97, 0.95, 0.41, 0.40, 0.35 and minority 0.33, 0.31, 0.23, 0.18, 0.17.", "The electrons with a U may settle in several states, and this is the lowest that a search found in this cell. The orbitals with a U have less symmetry than the starting structure, and the atoms were free to follow.", "In our tests on oxides of tetravalent or pentavalent Cr, so narrow a gap in r²SCAN with a U was typically a quarter of HSE06's. So it may be several times too narrow, though the only one that we could set against measurement was too wide."]}, "run_times": {"relaxation_and_ground_state": ["The learned potential PET-OMat, first guess at the structure, which DFT may not use (10 atoms): 10 s on 4 vCPUs (AMD EPYC).", "r²SCAN+U single point, 26 runs: from 10 s (10 atoms, 192 k-points, light settings) to 35 s (10 atoms, 108 k-points, spin-polarised) on 4 vCPUs (Intel Xeon), summing to 11 min.", "r²SCAN+U single point, 12 runs (spin-polarised): from 8 s (20 atoms, 98 k-points, light settings) to 26 s (20 atoms, 96 k-points, light settings) on 16 vCPUs, summing to 3.4 min.", "r²SCAN+U search for the lowest filling of the orbitals, 4 runs (spin-polarised, light settings): from 20 s (20 atoms, 12 k-points) to 4.6 min (10 atoms, 3×3×3 k-mesh) on 4 vCPUs (Intel Xeon), summing to 6.9 min.", "r²SCAN+U relaxation, 9 runs (spin-polarised): from 10 s (10 atoms, 192 k-points, 6 steps) to 71 s (20 atoms, 96 k-points, 13 steps) on 16 vCPUs, summing to 4.5 min.", "r²SCAN+U single point with band energies, 2 runs (20 atoms, 192 k-points, spin-polarised): 39 s (bands at 294 k-points) and 41 s (bands at 38 k-points) on 16 vCPUs.", "Together these used 3.6 vCPU-hours."]}}